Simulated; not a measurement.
{"formula": "RbAg2Zn2Br7", "space_group": "R32", "property": "Bader charges", "method": {"name": "r²SCAN+rVV10, with Bader's analysis of the density", "program": "our DFT code", "known_error": "In our tests on over 100 crystals, our DFT code's and VASP's mean charges of an element differed by 0.01 e in the median, and by about 0.3 e at most, in perchlorates, where our DFT code's match a calculation with all the electrons."}, "notes": ["A Bader charge is not an oxidation state: in a salt it's usually smaller, and in an alloy it also counts how the atoms share the space.", "Our own script averages the atoms' charges, and gives any maximum of the density on a bond between two like atoms of a non-metal or metalloid to those atoms.", "The remaining notes are on the crystal's structure and ground state.", "r²SCAN+rVV10 puts Cu's and Ag's filled d levels too high, so such a compound's gap is typically 1 to 2 eV too narrow, and can close."], "values": {"mean_charges_e": {"Rb": 0.87, "Ag": 0.49, "Zn": 1.04, "Br": -0.56}, "mean_basin_volumes_Å3": {"Rb": 28.7, "Ag": 27.5, "Zn": 13.7, "Br": 39.5}}, "structure": {"cell": {"a": 7.154, "c": 33.818}, "sites": [["Rb", "3a", 0, 0, 0], ["Ag", "6c", 0, 0, 0.2542], ["Zn", "6c", 0, 0, 0.4282], ["Br", "3b", 0, 0, 0.5], ["Br", "18f", -0.0002, 0.3629, 0.2596]], "relaxed_in": "r²SCAN+rVV10", "starting_structure": "a calculated one from the Alexandria database"}, "ground_state": {"method": "r²SCAN+rVV10", "program": "our DFT code", "energy_above_hull_meV_per_atom": 144, "magnetic_order": "none"}, "repeats": [{"of": "Bader's analysis", "report": ["The program critic2 divided VASP's r²SCAN+rVV10 density of our DFT code's structure among the atoms by Bader's method.", "Bader charges, in e, as each element's mean: Rb +0.87, Ag +0.49, Zn +1.03 and Br −0.56."]}], "notes_on_the_results": {"notes": ["The basins leave out 22% of the cell, where the density is under 0.001 electrons per bohr³."]}, "run_times": {"this_property": ["Our DFT code, r²SCAN+rVV10 single point with Bader charges (12 atoms, 108 k-points): 80 s on 4 vCPUs (Intel Xeon)."]}}